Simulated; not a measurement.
{"series": "Binding of C₅H₇O₂⁻, to give Ru(III) with n × acetylacetonate, at a net charge of +3 − n", "what_changes": "the number of ligands, n", "about": "These values are gathered from the members' own records, and the series may have further members that aren't given here. A pair of members is compared in the methods that have both. The methods disagree on it if two put it in opposite orders, each by more than any stated margin, and it's otherwise too close to tell if one is within that margin. Signs are counted likewise. A percentage is null where the mean size is within the margin. Agreement between methods doesn't show that they're right.", "quantities": [{"quantity": "log₁₀ K of binding, with 12 outer waters", "methods_and_checks": ["Single points in def2-TZVPD and SMD water, with any CCSD(T) in a local approximation (DLPNO) and near its basis limit, on B3LYP-D4's structures and vibrations of the lowest forms that a learned potential proposed, at 25 °C. Any CCSD(T) has ωB97M-V's outer waters. All methods share their arrangements, which scatter by about 6 kJ/mol a solute, so small differences between members may be chance. Against 553 binding constants that were measured, or follow from measured constants, ωB97M-V's values with 12 outer waters were 2.5 powers of ten off on average (50% of their mean size), with a mean error of +1.8. The other methods' average misses were: PBE0-D3(BJ) 3.3, r²SCAN-D4 2.9, CCSD(T) 2.5 (on 131). Between like-charged cases that differ only in the ion or the ligand, the 2741 changes were off by 67% of their measured mean size, and 92% of the 1754 of a power of ten or more had the right sign. Within one oxidation state, the 2708 changes were off by 67% of their measured mean size, and 92% of the 1736 of a power of ten or more had the right sign. The check of ωB97M-V, whose marks were 2 powers of ten, 50% and 85%, was missed."], "members": [{"member": "n = 1", "note": "[Ru(H₂O)₆]³⁺ + C₅H₇O₂⁻ ⇌ [Ru(C₅H₇O₂)(H₂O)₄]²⁺ + 2 H₂O.", "ωB97M-V": 16.4, "PBE0-D3(BJ)": 18.0, "r²SCAN-D4": 18.7}, {"member": "n = 2", "note": "[Ru(C₅H₇O₂)(H₂O)₄]²⁺ + C₅H₇O₂⁻ ⇌ [Ru(C₅H₇O₂)₂(H₂O)₂]⁺ + 2 H₂O.", "ωB97M-V": 12.9, "PBE0-D3(BJ)": 14.8, "r²SCAN-D4": 15.0}], "agreement": {"margin": 0.5, "all methods": {"on_each_member's_sign": {"agree": 2, "disagree": 0}, "on_each_pair's_order": {"agree": 1, "disagree": 0}}, "PBE0-D3(BJ) against ωB97M-V": {"on_each_member's_sign": {"agree": 2, "disagree": 0}, "on_each_pair's_order": {"agree": 1, "disagree": 0}, "mean_difference": 1.75, "mean_absolute_difference_as_percent_of_the_mean_size": 11.9, "mean_absolute_difference_in_changes_between_members_as_percent_of_their_mean_size": 8.6}, "r²SCAN-D4 against ωB97M-V": {"on_each_member's_sign": {"agree": 2, "disagree": 0}, "on_each_pair's_order": {"agree": 1, "disagree": 0}, "mean_difference": 2.2, "mean_absolute_difference_as_percent_of_the_mean_size": 15.0, "mean_absolute_difference_in_changes_between_members_as_percent_of_their_mean_size": 5.7}}}, {"quantity": "log₁₀ K of binding, with no outer waters", "methods_and_checks": ["Single points in def2-TZVPD and SMD water, with any CCSD(T) in a local approximation (DLPNO) and near its basis limit, on B3LYP-D4's structures and vibrations of the lowest forms that a learned potential proposed, at 25 °C. Each species' form was chosen by ωB97M-V, allowing for outer waters, and so needn't be its lowest without them, or in another method. Against 553 binding constants that were measured, or follow from measured constants, ωB97M-V's values with no outer waters were 9.3 powers of ten off on average (185% of their mean size), with a mean error of +9.3. The other methods' average misses were: PBE0-D3(BJ) 10.0, r²SCAN-D4 10.1, LC-ωPBE-D3(BJ) 10.4, CCSD(T) 9.1 (on 188). Between like-charged cases that differ only in the ion or the ligand, the 2741 changes were off by 121% of their measured mean size, and 93% of the 1754 of a power of ten or more had the right sign. Within one oxidation state, the 2708 changes were off by 120% of their measured mean size, and 93% of the 1736 of a power of ten or more had the right sign. The check of ωB97M-V, whose marks were 2 powers of ten, 50% and 85%, was missed."], "members": [{"member": "n = 1", "note": "[Ru(H₂O)₆]³⁺ + C₅H₇O₂⁻ ⇌ [Ru(C₅H₇O₂)(H₂O)₄]²⁺ + 2 H₂O.", "ωB97M-V": 29.1, "PBE0-D3(BJ)": 30.6, "r²SCAN-D4": 32.0, "LC-ωPBE-D3(BJ)": 29.4}, {"member": "n = 2", "note": "[Ru(C₅H₇O₂)(H₂O)₄]²⁺ + C₅H₇O₂⁻ ⇌ [Ru(C₅H₇O₂)₂(H₂O)₂]⁺ + 2 H₂O.", "ωB97M-V": 23.7, "PBE0-D3(BJ)": 24.6, "r²SCAN-D4": 26.2, "LC-ωPBE-D3(BJ)": 24.1}], "agreement": {"margin": 0.5, "all methods": {"on_each_member's_sign": {"agree": 2, "disagree": 0}, "on_each_pair's_order": {"agree": 1, "disagree": 0}}, "PBE0-D3(BJ) against ωB97M-V": {"on_each_member's_sign": {"agree": 2, "disagree": 0}, "on_each_pair's_order": {"agree": 1, "disagree": 0}, "mean_difference": 1.2, "mean_absolute_difference_as_percent_of_the_mean_size": 4.5, "mean_absolute_difference_in_changes_between_members_as_percent_of_their_mean_size": 11.1}, "r²SCAN-D4 against ωB97M-V": {"on_each_member's_sign": {"agree": 2, "disagree": 0}, "on_each_pair's_order": {"agree": 1, "disagree": 0}, "mean_difference": 2.7, "mean_absolute_difference_as_percent_of_the_mean_size": 10.2, "mean_absolute_difference_in_changes_between_members_as_percent_of_their_mean_size": 7.4}, "LC-ωPBE-D3(BJ) against ωB97M-V": {"on_each_member's_sign": {"agree": 2, "disagree": 0}, "on_each_pair's_order": {"agree": 1, "disagree": 0}, "mean_difference": 0.35, "mean_absolute_difference_as_percent_of_the_mean_size": 1.3, "mean_absolute_difference_in_changes_between_members_as_percent_of_their_mean_size": 1.9}}}, {"quantity": "the product's shortest bond from the centre to that ligand, in Å", "methods_and_checks": ["B3LYP-D4 in C-PCM water, with no outer waters. Each species' form was chosen by ωB97M-V, allowing for outer waters, and so needn't be its lowest without them, or in another method."], "members": [{"member": "n = 1", "note": "In [Ru(C₅H₇O₂)(H₂O)₄]²⁺.", "B3LYP-D4": 1.971}, {"member": "n = 2", "note": "In [Ru(C₅H₇O₂)₂(H₂O)₂]⁺.", "B3LYP-D4": 1.976}]}]}